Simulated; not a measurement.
{"formula": "Mg14AlSb", "space_group": "Amm2", "property": "orbital make-up of the electronic states", "method": {"name": "r²SCAN, with Löwdin's projections of the states", "program": "our DFT code", "known_error": "In our tests on 61 crystals, our DFT code and VASP agreed within 0.05 eV on a centre and 1 point on a share nine times in ten, but another choice of orbitals often changes a share by 10 to 60% of itself, and typically moves a centre by 0.1 eV, or by 0.3 for an early metal's d and 0.7 for a metal's p."}, "notes": ["Our DFT code projects the states on free atoms' orbitals, made orthogonal by Löwdin's method, and our own script averages over energy, so counts and shares are approximate.", "A shell's centre is the mean energy of the middle 80% of its filled states, over all its element's atoms, and its marks are the means around their 10% and 90% points. Its count includes its share of the bonds, so a formally empty shell has one too.", "Energies are from the Fermi level, and states are counted down to −17 eV. A shell may have gaps between its marks, so its centre is a mean and needn't be a level. Weight in a distant band can pull a mark far out, and the centre too.", "Densities of states are of both spins, and are converged to about 5%, except beside narrow peaks and in dips. Those at the Fermi level are averaged over about 0.1 eV, so beside a steep edge they take in its tail.", "These states are calculated without spin–orbit coupling, which would split Sb 5p."], "caution": "Some of these results are doubtful; see the notes after them.", "values": {"filled_shells": {"Al 3p": {"electrons_per_atom": 3.1, "centre_eV": -2.94, "lower_mark_eV": -6.5, "upper_mark_eV": -0.8}, "Sb 5s": {"electrons_per_atom": 1.8, "centre_eV": -9.77, "lower_mark_eV": -10.7, "upper_mark_eV": -4.0}, "Sb 5p": {"electrons_per_atom": 4.4, "centre_eV": -3.59, "lower_mark_eV": -6.1, "upper_mark_eV": -1.1}}, "states_at_the_fermi_level_per_eV_per_atom": 0.33, "mean_states_per_eV_per_atom_in_ranges_from_the_fermi_level": {"−1.5 to 0 eV": 0.35, "−0.3 to 0 eV": 0.34, "0 to 0.3 eV": 0.4, "0 to 1.5 eV": 0.44}, "shares_at_the_fermi_level_percent": {"Al 3p": 8, "Sb 5p": 4, "Sb 5s": 1, "the rest": 88}, "states_at_the_fermi_level_per_eV_per_atom_of_its_element": {"Al 3p": 0.4, "Sb 5s": 0.043, "Sb 5p": 0.2}}, "structure": {"cell": {"a": 10.279, "b": 6.345, "c": 10.91}, "sites": [["Mg", "2a", 0, 0, 0], ["Mg", "2a", 0, 0, 0.4997], ["Mg", "4c", 0.2478, 0, 0.6689], ["Mg", "4c", 0.2528, 0, 0.1671], ["Mg", "4d", 0, 0.2497, 0.2513], ["Mg", "4e", 0.5, 0.2502, 0.7504], ["Mg", "8f", 0.2543, 0.2463, 0.9181], ["Al", "2b", 0.5, 0, 0.0042], ["Sb", "2b", 0.5, 0, 0.5037]], "relaxed_in": "r²SCAN", "starting_structure": "a calculated one from the Alexandria database"}, "ground_state": {"method": "r²SCAN", "program": "our DFT code", "energy_above_hull_meV_per_atom": 72, "magnetic_order": "none"}, "notes_on_the_results": {"notes": ["Within 1.5 eV of the Fermi level the density of states, per eV and atom and averaged over about 0.1 eV, is highest (0.48) at +0.50 eV. Within 1.5 eV of the Fermi level it is lowest (0.33) at the Fermi level.", "The rest of the states lies in shells that aren't named, such as most elements' outer s, or in no orbital, as between the atoms. At the Fermi level it is so large that the named shells are a poor description. Most metals' empty p shells aren't projected on, so their neighbours' counts and shares take in part of that weight.", "The remaining notes are on the crystal's structure and ground state.", "Another structure of this formula, one from the Materials Project in space group P-6m2, lies 14 meV per atom below the crystal."]}, "run_times": {"this_property": ["Our DFT code, r²SCAN single point with density of states (16 atoms, 196 k-points, 1,008-point k-mesh for the density of states): 62 s on 16 vCPUs (AMD EPYC)."]}}